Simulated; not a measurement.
{"formula": "YSc2Al", "space_group": "Immm", "property": "relaxed structure and formation energy", "method": {"name": "r²SCAN", "program": "our DFT code", "known_error": "On alloys and other crystals with few anions or none in our tests, it missed measured formation enthalpies by 0.05 eV per atom and volumes by 1.5% on average. Its competing phases and elements may have used any of our builds. Put on one zero, their energies agreed within 0.13 meV per atom in nine of ten, but about one magnetic run in fifty ended in another state."}, "notes": ["A learned potential took the relaxation's first steps, and DFT finished it. No distortion of lower symmetry was looked for, except any that an order of spins or orbitals brings, so the crystal may be unstable against one.", "The hull is built from a list of measured and predicted phases of these elements, in the same method. Most of those were relaxed by a learned potential and then loosely by DFT, which in a few left the potential's cell as it was.", "In our tests the cohesive energies of 22 transition metals missed by 0.4 eV per atom on average, and a compound carries its elements' errors in proportion.", "The states at the Fermi level are averaged over about 0.1 eV.", "The formation energy is relative to hcp Y (ferromagnetic in r²SCAN, unlike the real metal; the moments lower that metal by about 40 meV per Y atom), hcp Sc (ferromagnetic in r²SCAN, unlike the real metal; the moments lower that metal by about 40 meV per Sc atom) and fcc Al.", "Our list of phases has no other structure of this formula, so none was compared."], "values": {"formation_energy_eV_per_atom": -0.235, "energy_above_hull_meV_per_atom": 47, "cohesive_energy_eV_per_atom": 4.18, "band_gap_eV": 0.0, "states_at_fermi_level_per_eV_per_atom": 1.03, "unenhanced_sommerfeld_coefficient_mJ_per_K2_per_mol_of_atoms": 2.42, "density_g_per_cm3": 3.51, "volume_Å3_per_atom": 24.33, "magnetic_order": "none", "dimensions_of_bonding": 3, "is_polar": false, "nearest_neighbours_Å": {"Sc–Al": 2.93, "Y–Al": 3.12}, "neighbours": {"Y": "4 Al at 3.12 Å, 8 Sc (4 at 3.48 and 4 at 3.50 Å) and 2 Y at 3.53 Å", "Sc": "2 Al at 2.93 Å, 6 Sc (4 at 3.19 and 2 at 3.53 Å) and 4 Y (2 at 3.48 and 2 at 3.50 Å)", "Al": "4 Sc at 2.93 Å and 4 Y at 3.12 Å"}, "shortest_distances_of_other_pairs_Å": {"Al–Al": 3.53}, "lowest_mixture_of_other_formulas": [{"formula": "Sc2Al", "space_group": "P6_3/mmc", "share_of_atoms": 0.75, "formation_energy_eV_per_atom": -0.376, "structure_is_from": "the Materials Project"}, {"formula": "Y", "share_of_atoms": 0.25}], "energy_above_that_mixture_meV_per_atom": 47}, "structure": {"cell": {"a": 3.531, "b": 5.135, "c": 10.733}, "sites": [["Y", "2a", 0, 0, 0], ["Sc", "4j", 0.5, 0, 0.2817], ["Al", "2c", 0.5, 0.5, 0]], "relaxed_in": "r²SCAN", "before_relaxation": {"source": "a calculated one from the Alexandria database", "space_group": "Immm", "cell": {"a": 3.512, "b": 5.129, "c": 10.729}, "sites": [["Y", "2a", 0, 0, 0], ["Sc", "4j", 0.5, 0, 0.2809], ["Al", "2c", 0.5, 0.5, 0]]}}, "repeats": [{"of": "relaxation and ground state", "report": ["VASP relaxed YSc₂Al again in r²SCAN, from our DFT code's structure but with its own starting spins, with VASP's own PAW files and energies of the elements. Our DFT code's values are in brackets.", "It has space group Immm, with a = 3.532 Å (3.531 Å), b = 5.133 Å (5.135 Å), c = 10.735 Å (10.733 Å), and no atom shifted by more than 0.002 Å within the cell.", "Formation energy: −0.234 eV per atom (−0.235).", "Volume: 24.33 Å³ per atom (24.33).", "Gap: 0.00 eV (0.00)."], "run_times": {"this_calculation": ["The learned potential PET-OMat, finite-difference Hessian to precondition DFT's relaxation, 2 runs (4 atoms): 9 s each on 4 vCPUs (Intel Xeon)."]}}], "notes_on_the_results": {"notes": ["The relaxed crystal is itself among the listed phases, one from Alexandria.", "No lower state came from starting with parallel or opposed spins."]}, "run_times": {"relaxation_and_ground_state": ["The learned potential PET-MAD, first guess at the structure, which DFT may not use (4 atoms): 10 s on 4 vCPUs (AMD EPYC).", "Our DFT code, r²SCAN single point, 14 runs: from 7 s (4 atoms, 320 k-points, light settings) to 17 s (8 atoms, 160 k-points, spin-polarised, light settings) on 4 vCPUs (AMD EPYC), summing to 2.5 min.", "Our DFT code, r²SCAN single point, 3 runs (8 atoms, spin-polarised, light settings): from 7 s (240 k-points) to 31 s (216 k-points) on 16 vCPUs (AMD EPYC), summing to 47 s.", "Our DFT code, r²SCAN relaxation (4 atoms, 432 k-points, 5 steps): 13 s on 4 vCPUs (AMD EPYC).", "Our DFT code, r²SCAN relaxation (4 atoms, 2,560 k-points, 5 steps): 13 s on 16 vCPUs (AMD EPYC).", "Our DFT code, r²SCAN single point with band energies (4 atoms, 480 k-points, bands at 408 k-points): 13 s on 4 vCPUs (AMD EPYC).", "Together these used 28 vCPU-minutes."]}}